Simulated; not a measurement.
{"formula": "RbPuGeTe3", "space_group": "P2_1/m", "property": "magnetic ground state among collinear orders", "method": {"name": "r²SCAN+rVV10", "program": "dft", "known_error": "On compounds of Ce, Yb and the actinides in our tests, it told rightly whether a magnet has a net moment or is an antiferromagnet in 29 of 41, and gave moments to 30 of 43 that have no magnetic order."}, "notes": ["The moments are spins alone, and a site's is that within a sphere whose radius is about 0.4 of its atom's shortest bond.", "A label such as Te1 counts that element's sites, in the structure's order.", "The values with spin–orbit coupling rest on a further run, with no atom moved and the spins started along c. All the others leave it out. A small change in an actinide's spin doesn't show that the coupling matters little.", "A partly filled 5f shell has several states in r²SCAN, and a calculation can end in one that is up to 0.1 eV per atom above the lowest, with another gap and another ranking of the magnetic orders.", "The moments on plutonium are the spins alone, without the orbital moment, which opposes the spin and is usually as large or larger. The real moments on plutonium, and their order, may be quite different, or they may vanish. With five 5f electrons plutonium's real moment is about 1 μB at most, and with six it is zero, so a larger spin here doesn't mean a larger real moment.", "With moments on an open 5f shell, the gap in r²SCAN+rVV10 was typically one to two thirds of HSE06's in our tests, both without spin–orbit coupling, which may narrow them.", "With spin–orbit coupling a gap in r²SCAN+rVV10 is usually too narrow, so it needn't be nearer the real one than the gap without."], "caution": "Some of these results are doubtful; see the notes after them.", "structure": {"cell": {"a": 9.275, "b": 4.315, "c": 11.945, "beta": 110.2}, "sites": [["Rb", "2e", 0.2322, 0.25, 0.2846], ["Pu", "2e", 0.6318, 0.25, 0.1628], ["Ge", "2e", 0.1203, 0.25, 0.5515], ["Te", "2e", 0.107, 0.25, 0.7706], ["Te", "2e", 0.6257, 0.25, 0.8989], ["Te", "2e", 0.6724, 0.25, 0.4365]], "relaxed_in": "r²SCAN+rVV10", "starting_structure": "a calculated one from the Alexandria database"}, "values": {"magnetic_order": "ferromagnetic", "kind_of_order_is_decided_in_this_method": false, "net_moment_μB_per_formula_unit": 5.0, "magnetisation_T": 0.26, "site_moments_μB": {"Pu": 4.95, "Te1": -0.05, "Te2": -0.09}, "with_spin_orbit": {"sizes_of_spin_moments_μB": {"Pu": 4.78}, "net_spin_moment_μB_per_formula_unit": 4.87}, "without_it_on_the_same_k_points": {"sizes_of_spin_moments_μB": {"Pu": 4.95}, "net_spin_moment_μB_per_formula_unit": 5.0}, "list_of_orders": [{"order": "spins opposed in none of the Pu–Pu pairs at 4.31 Å, none at 4.38 Å, none at 8.84 Å and all at 9.21 Å", "energy_meV_per_magnetic_atom": -0.2}, {"order": "parallel spins", "energy_meV_per_magnetic_atom": 0}, {"order": "spins opposed in none of the Pu–Pu pairs at 4.31 Å, none at 4.38 Å, all at 8.84 Å and all at 9.21 Å", "energy_meV_per_magnetic_atom": 0.1}, {"order": "spins opposed in half of the Pu–Pu pairs at 4.31 Å, 1/4 at 4.38 Å, 1/4 at 8.84 Å and 3/4 at 9.21 Å", "energy_meV_per_magnetic_atom": 2.2}, {"order": "spins opposed in all of the Pu–Pu pairs at 4.31 Å, half at 4.38 Å, half at 8.84 Å and half at 9.21 Å", "energy_meV_per_magnetic_atom": 7.3}]}, "ground_state": {"method": "r²SCAN+rVV10", "program": "dft", "energy_above_hull_meV_per_atom": 38}, "notes_on_the_results": {"notes": ["By their coarse meshes of k-points, the list's energies can be several meV off.", "The magnetic order is undecided, since the lowest states are too close to rank with confidence. One of them has opposed spins and no net moment, and the values are for another.", "This is the lowest state found from ten collinear starts. The list's distances and energies, per Pu, are from rougher runs with fewer k-points, on the structure relaxed from parallel spins. With the full k-points, and relaxed only where that promised a gain, the best other state lies 0.1 meV per Pu higher. In the rougher runs, an opposed order at +2.2 meV per Pu has a gap in r²SCAN+rVV10 that is 0.10 eV wider than parallel spins'. The list leaves out further states, from +48 up."]}}